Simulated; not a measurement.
{"formula": "SmMn7O12", "space_group": "Im-3", "property": "magnetic moments under pressure", "method": {"name": "r²SCAN+U (U = 1.7 eV on Mn), from cells of slightly less and more volume with the shape and atoms relaxed, at 0 K", "program": "our DFT code", "known_error": "In our tests of r²SCAN on three strongly magnetic metals, the net moment's fall with pressure was within 12% of the measured one in two of them, but three times too small in YFe₂, and in 29 crystals whose d ln m/d ln V was 1 or more, another meta-GGA found no magnetic order in half, and typically differed by a factor of two in the rest; none of those tests used our PAW files with 4f in the core."}, "notes": ["The remaining notes are on the crystal's structure and ground state.", "Sm is calculated as trivalent, with its 4f electrons held in the core, so their moment and levels are left out. Its PAW file is pslibrary's, regenerated with an added f projector that was set by agreement with VASP.", "r²SCAN+U can choose the wrong magnetic order, or give one to a crystal that really has none."], "caution": "The crystal's structure or ground state is in some doubt; see the notes after the results.", "structure": {"cell": {"a": 7.451}, "sites": [["Sm", "2a", 0, 0, 0], ["Mn", "6b", 0, 0.5, 0.5], ["Mn", "8c", 0.25, 0.25, 0.25], ["O", "24g", 0, 0.1742, 0.3062]], "relaxed_in": "r²SCAN+U (U = 1.7 eV on Mn)", "starting_structure": "a calculated one from the Open Quantum Materials Database"}, "values": {"log_moment_slope_with_log_volume": 0.3, "hydrostatic_bulk_modulus_GPa": 201}, "ground_state": {"method": "r²SCAN+U", "program": "our DFT code", "energy_above_hull_meV_per_atom": 27, "magnetic_order_without_4f_moments": "ferromagnetic", "kind_of_order_is_decided_in_this_method": false}, "notes_on_the_results": {"notes": ["With 2% less and more volume (steps of 0.02 in ln V), and the shape and atoms relaxed, in the same magnetic order, the pressure changes by +4.20 and −3.83 GPa, which is a bulk modulus of 201 GPa.", "The integral of the spin density's size, which is 1.49 μB per atom, changes by −0.59% when squeezed and by +0.62% when stretched, so d ln m/d ln V is 0.30. The net moment doesn't change.", "The remaining notes are on the crystal's structure and ground state.", "The Mn ions lie on a symmetry axis and, by a rough count from the net moment, may have their d level partly filled, and no run started from a Jahn–Teller distortion that alternates from ion to ion. So r²SCAN+U could have missed a gap that needs such a distortion, or an order of the orbitals or charges.", "The crystal comes out as a metal with its U, which suits insulators: a U favours moments, and an order of charges or orbitals that would open a gap can be missed."]}, "run_times": {"this_property": ["Our DFT code, r²SCAN+U relaxation in a fixed cell, 3 runs (20 atoms, 8×8×8 k-mesh, spin-polarised, 3 steps): 24 to 34 s each on 16 vCPUs (AMD EPYC), summing to 83 s."]}}